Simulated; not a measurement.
{"formula": "Ba10Bi7Sb3O30", "space_group": "P-1", "property": "point defect", "of": {"defect": "Bi vacancy", "site": ["Bi", "2i", 0.3973, 0.8006, 0.4022]}, "method": {"name": "HSE06 supercell at one k-point, with the atoms held where r²SCAN left them after a search in PBEsol, and corrected for its size", "program": "VASP 6.6.1, with our DFT code for the band gap and the permittivities, and pydefect 0.10.1 for the correction"}, "caution": "Some of these results are doubtful; see the notes after them.", "structure": {"cell": {"a": 6.1, "b": 10.535, "c": 13.719, "alpha": 74.85, "beta": 76.59, "gamma": 73.22}, "sites": [["Ba", "2i", 0.0001, 0.25, 0.7437], ["Ba", "2i", 0.204, 0.1497, 0.4513], ["Ba", "2i", 0.2004, 0.6545, 0.945], ["Ba", "2i", 0.3946, 0.0508, 0.1533], ["Ba", "2i", 0.4054, 0.553, 0.6477], ["Bi", "1a", 0, 0, 0], ["Bi", "2i", 0.1951, 0.3995, 0.2023], ["Bi", "2i", 0.3973, 0.8006, 0.4022], ["Bi", "2i", 0.399, 0.3007, 0.8996], ["Sb", "1g", 0, 0.5, 0.5], ["Sb", "2i", 0.1989, 0.9017, 0.6993], ["O", "2i", -0.0101, 0.7774, 0.7216], ["O", "2i", 0.0548, 0.9415, 0.352], ["O", "2i", 0.0799, 0.9306, 0.8433], ["O", "2i", 0.118, 0.4745, 0.3561], ["O", "2i", 0.1486, 0.4739, 0.8412], ["O", "2i", 0.1622, 0.1796, 0.9225], ["O", "2i", 0.1994, 0.6306, 0.4775], ["O", "2i", 0.2741, 0.3312, 0.0514], ["O", "2i", 0.2601, 0.3455, 0.548], ["O", "2i", 0.3183, 0.8732, 0.5558], ["O", "2i", 0.3493, 0.8711, 0.043], ["O", "2i", 0.3711, 0.5729, 0.1238], ["O", "2i", 0.4032, 0.03, 0.6754], ["O", "2i", 0.4523, 0.7458, 0.7496], ["O", "2i", 0.4759, 0.7319, 0.2515]], "relaxed_in": "r²SCAN", "starting_structure": "a guess, made by putting other elements into another crystal's structure, and relaxing or resizing it with learned potentials"}, "values": {"host_band_gap_eV": 1.45, "stable_charges": null, "transition_levels": [{"charges": "0/-1", "above_valence_band_eV": null, "below_conduction_band_eV": null}, {"charges": "-1/-2", "above_valence_band_eV": null, "below_conduction_band_eV": null}, {"charges": "-2/-3", "above_valence_band_eV": null, "below_conduction_band_eV": null}]}, "ground_state": {"method": "r²SCAN", "program": "our DFT code", "energy_above_hull_meV_per_atom": 2, "magnetic_order": "none"}, "notes_on_the_results": {"notes": ["Charges from +3 to −3 were calculated, in a supercell of 100 atoms whose images lie 10.5 Å apart. There, at one mean-value k-point, away from Γ, VASP relaxed 19 defect structures with PBEsol, and then, with r²SCAN, the best at each charge that the defect held. A relaxation stops, often at its first step in the second functional, once it is predicted to gain under 4 meV more in the first or 8 meV in the second, and that gain is counted. One that runs out of steps may have up to 50 meV left. The size correction (after Kumagai and Oba) uses a static permittivity of 29 to 35 by axis. Of three sites it is on the one that is lowest at a charge of +1, by 0.17 and 1.36 eV in PBEsol. Its other charges were started only there, and on another site its levels may differ. Of the four sites that Bi has, only three were calculated.", "VASP then ran HSE06 on two of the defect's structures and on the perfect cell, with the atoms held. Those are the states that were stable in r²SCAN or might become so, and the hybrid hasn't tested any other charge. The valence-band top is the perfect cell's highest level, moved by r²SCAN's step from its k-point to the true top, and the gap of 1.5 eV is HSE06's by our DFT code. These values leave out spin–orbit coupling, which narrows the ground state's gap by 0.10 eV.", "As the Fermi level rises through the gap, the defect's charge seems to go from 0 to −1, then −2, then −3. (0/−1) isn't settled: at a charge of 0, a further hole may well be held like the one before it, but this method can't show by how much. (−1/−2) isn't settled: at a charge of −1, a further hole may well be held like the one before it, but this method can't show by how much. (−2/−3) isn't settled: at a charge of −2, the search for a trapped hole found only one that is spread over many atoms, whose depth this method can't give. It isn't known whether the defect can turn positive.", "Counting from the valence-band top, the study from r²SCAN's energies, in the same gap, has (0/−1) not settled; (−1/−2) not settled; (−2/−3) not settled. Not all of that study's levels are settled.", "At a charge of −3, its 6 nearest O (at first 2.27 to 2.34 Å away) move about 0.05 Å outwards.", "In HSE06 some of the charge is in a band at a charge of −2, so that state is left out.", "These further numbers aren't settled. A state at a charge of −2 isn't counted, since some of the charge is in a band. If it is counted, then by HSE06's own states, at −2 and −3, (−2/−3) lies 0.14 eV above the valence-band top. The energy of so spread a hole depends on the cell. At its one k-point, the perfect crystal's highest filled level lies 0.01 eV below the valence-band top, and the hole gains up to 0.08 eV by exchange with itself.", "The study in r²SCAN has these doubts, which the hybrid hasn't tested. Two or more of the vacancy's holes can bond the anions around it in many ways, and the search began from few of those. In our tests on cations' vacancies a wider one lowered some states by over 1 eV, and changed the stable charges of 25 of 38, mostly by adding a positive one low in the gap. So at the charges that hold that many holes the energy may be too high, and a stable charge or a level may be missing or wrong. A separate search, for the crystal's doping limits, found this defect lower, with a formation energy at the valence-band top of 5.59 eV at a charge of −5, though perhaps on another site. So a stable charge or a level may be missing or wrong here.", "The remaining notes are on the crystal's structure and ground state.", "At its size, the gap in r²SCAN is typically 20 to 40% too narrow, by our tests, and can be under half the real one."], "on_the_method": {"known_error": "This sort of defect wasn't checked systematically, but donors' levels deeper than 0.1 eV were 0.3 eV from measured ones on average, and anion vacancies' 0.5 eV."}}, "run_times": {"this_property": ["Our DFT code, r²SCAN single point (50 atoms, 16 k-points): 26 s on 16 vCPUs (Intel Xeon).", "Our DFT code, HSE06 single point with band energies (50 atoms, 8 k-points, bands at 6 k-points): 12 min on 32 vCPUs (Intel Xeon).", "Our DFT code, r²SCAN single point with band energies (50 atoms, 30 k-points, bands at 4 k-points): 21 s on 16 vCPUs (AMD EPYC).", "Our DFT code, r²SCAN DFPT Γ-point phonons, permittivity and Born charges with their ground state (50 atoms, 30 k-points, further k-points of its own for the field's response): 12 min on 16 vCPUs (AMD EPYC).", "pydefect, finite-size charge corrections, 26 runs: 2 to 6 s each on 4 vCPUs, summing to 74 s.", "Its runs, timed or not, include those on the perfect crystal, and the semilocal search for the defect's structures."]}}